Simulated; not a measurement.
{"formula": "SrBiO2Br", "space_group": "Cmcm", "property": "phonon spectrum", "method": {"name": "harmonic phonons by finite displacements in r²SCAN", "program": "The DFT code for the forces and phonopy 4.13 for the interpolation, with our own scripts for the force constants and sums", "known_error": "In our tests of r²SCAN on insulators without moments, the highest optical frequency at Γ, without any longitudinal shift, was typically 1.3% from the measured one (91 crystals) and the entropy at 298 K 1.2% (62), with nine in ten within about 6 and 4%, but one soft polar mode was 30% too low."}, "notes": ["The force constants are from frozen waves at 6 distinct wavevectors, on a superlattice that is at least 11 Å across.", "The LO–TO splitting is from Born charges and ε∞ found by perturbation theory with r²SCAN.", "The optical frequencies at Γ are without the shift of the longitudinal modes.", "The sums over the modes are given whether or not the crystal survives to each temperature, and leave out anharmonicity and thermal expansion.", "An instability between the calculated wavevectors could be missed, as could a weak one to a uniform strain.", "The Debye temperature is that of a Debye spectrum with the same mean frequency, and can lie far from the usual one, which rests on the sound waves.", "The dispersion's lines are in the reciprocal axes of the conventional cell, and run from Γ up to the wave that doubles the primitive cell. A point with * is interpolated, which is least sure for the lowest branches, and can make a real mode imaginary. At ζ = 0 the longitudinal modes have their shift for that direction.", "Wavevectors q are in the reciprocal axes of the conventional cell. After ≡ comes the shortest equivalent one.", "The vibrations are calculated without spin–orbit coupling, which can shift them with such heavy atoms.", "The remaining notes are on the crystal's structure and ground state.", "With spin–orbit coupling a gap in r²SCAN is usually too narrow, so it needn't be nearer the real one than the gap without."], "structure": {"cell": {"a": 5.8, "b": 12.925, "c": 5.674}, "sites": [["Sr", "4c", 0, 0.1029, 0.25], ["Bi", "4c", 0, 0.4217, 0.25], ["O", "8e", 0.268, 0, 0], ["Br", "4c", 0, 0.7555, 0.25]], "relaxed_in": "r²SCAN", "starting_structure": "a measured one from the Crystallography Open Database"}, "values": {"has_imaginary_modes": false, "highest_frequency_cm-1": 583, "optical_frequencies_at_gamma_cm-1": [63, 72, 76, 83, 83, 86, 92, 102, 120, 120, 126, 126, 169, 174, 184, 215, 256, 273, 310, 333, 374, 403, 406, 449, 483, 540, 558], "highest_longitudinal_frequency_at_gamma_cm-1": 583, "frequencies_at_zone_boundary_cm-1": {"q = (1, 0, 0) ≡ (0, 1, 0)": [25, 31, 51, 55, 66, 77, 86, 86, 90, 92, 100, 120, 121, 123, 137, 168, 176, 184, 214, 255, 273, 311, 333, 374, 403, 440, 449, 483, 546, 581], "q = (1/2, 1/2, 0)": [40, 54, 59, 60, 73, 77, 77, 82, 82, 84, 89, 112, 132, 137, 145, 157, 164, 181, 230, 255, 299, 320, 376, 386, 409, 457, 468, 490, 523, 552], "q = (0, 0, 1/2)": [53, 53, 55, 55, 74, 74, 77, 77, 85, 85, 113, 113, 128, 128, 147, 147, 173, 173, 291, 291, 340, 340, 345, 345, 423, 423, 519, 519, 530, 530], "q = (1, 0, 1/2) ≡ (0, 1, 1/2)": [54, 54, 55, 55, 75, 75, 76, 76, 86, 86, 104, 104, 138, 138, 146, 146, 170, 170, 291, 291, 345, 345, 347, 347, 423, 423, 505, 505, 525, 525], "q = (1/2, 1/2, 1/2)": [61, 61, 67, 67, 70, 70, 76, 76, 91, 91, 99, 99, 104, 104, 160, 160, 180, 180, 319, 319, 323, 323, 397, 397, 462, 462, 464, 464, 511, 511]}, "dispersion_cm-1": {"(ζ, 0, 0)": {"ζ = 0": [0, 0, 0, 72, 76, 80, 83, 83, 86, 92, 102, 120, 120, 126, 126, 174, 184, 187, 215, 256, 273, 310, 333, 403, 406, 449, 481, 483, 540, 558], "ζ = 1/2*": [41, 53, 59, 60, 72, 77, 78, 80, 81, 84, 89, 114, 129, 139, 145, 158, 164, 181, 230, 255, 299, 319, 377, 386, 409, 457, 468, 487, 526, 552], "ζ = 1": [25, 31, 51, 55, 66, 77, 86, 86, 90, 92, 100, 120, 121, 123, 137, 168, 176, 184, 214, 255, 273, 311, 333, 374, 403, 440, 449, 483, 546, 581]}, "(0, ζ, 0)": {"ζ = 0": [0, 0, 0, 63, 72, 76, 83, 86, 92, 102, 102, 120, 120, 126, 139, 169, 174, 184, 215, 256, 273, 310, 333, 374, 403, 444, 449, 483, 540, 583], "ζ = 1/2*": [17, 21, 33, 59, 69, 76, 84, 87, 92, 98, 101, 120, 121, 125, 137, 169, 175, 184, 215, 255, 273, 311, 333, 374, 403, 442, 449, 483, 543, 582], "ζ = 1": [25, 31, 51, 55, 66, 77, 86, 86, 90, 92, 100, 120, 121, 123, 137, 168, 176, 184, 214, 255, 273, 311, 333, 374, 403, 440, 449, 483, 546, 581]}, "(0, 0, ζ)": {"ζ = 0": [0, 0, 0, 63, 76, 83, 83, 85, 86, 92, 104, 120, 120, 126, 126, 169, 174, 184, 215, 256, 273, 333, 374, 403, 406, 449, 483, 495, 540, 558], "ζ = 1/4*": [26, 28, 57, 66, 77, 77, 81, 81, 82, 91, 100, 121, 124, 127, 128, 163, 170, 181, 252, 281, 286, 339, 361, 386, 410, 441, 497, 506, 535, 550], "ζ = 1/2": [53, 53, 55, 55, 74, 74, 77, 77, 85, 85, 113, 113, 128, 128, 147, 147, 173, 173, 291, 291, 340, 340, 345, 345, 423, 423, 519, 519, 530, 530]}}, "density_of_states": {"bin_width_cm-1": 40, "percent_of_modes": [2, 22, 18, 9, 9, 1, 3, 5, 4, 6, 4, 6, 4, 5, 1]}, "mean_frequency_cm-1": 221, "mean_frequency_by_element_cm-1": {"Sr": 130, "Bi": 117, "O": 390, "Br": 78}, "debye_temperature_of_the_mean_frequency_K": 424, "widest_gap_cm-1": 27, "branch_groups": [{"branches": 18, "range_cm-1": [0, 187], "kinetic_energy_percent": {"Br": 33, "Sr": 32, "Bi": 32}}, {"branches": 12, "range_cm-1": [214, 583], "kinetic_energy_percent": {"O": 96}}], "zero_point_energy_meV_per_atom": 41.1, "vibrational_free_energy_meV_per_atom": {"50 K": 40, "100 K": 36, "200 K": 16, "298 K": -13, "600 K": -142, "1000 K": -372}, "vibrational_entropy_J_per_K_mol_atoms": {"50 K": 5.0, "100 K": 12.6, "200 K": 24.2, "298 K": 32.5, "600 K": 48.7, "1000 K": 61.2}, "isochoric_heat_capacity_J_per_K_mol_atoms": {"50 K": 8.2, "100 K": 13.8, "200 K": 19.5, "298 K": 21.9, "600 K": 24.1, "1000 K": 24.6}, "isochoric_specific_heat_at_298_K_J_per_g_K": 0.269, "mean_on_site_force_constant_N_per_m": {"Sr": 102, "Bi": 256, "O": 155, "Br": 30}, "rms_displacement_along_one_axis_at_298_K_Å": {"Sr": 0.1, "Bi": 0.09, "O": 0.102, "Br": 0.134}, "rms_displacement_along_one_axis_at_0_K_Å": {"Sr": 0.042, "Bi": 0.032, "O": 0.058, "Br": 0.053}, "rms_displacement_by_axis_at_298_K_Å": {"Sr": {"a": 0.097, "b": 0.108, "c": 0.096}, "Bi": {"a": 0.093, "b": 0.097, "c": 0.079}, "O": {"a": 0.091, "b": 0.123, "c": 0.089}, "Br": {"a": 0.14, "b": 0.135, "c": 0.127}}}, "ground_state": {"method": "r²SCAN", "program": "dft", "energy_above_hull_meV_per_atom": 0, "magnetic_order": "none"}, "notes_on_the_results": {"notes": ["The zone's boundary is listed only where a wave doubles the cell. The softest mode there has 61% of its kinetic energy on Bi and 28% on Sr, and moves the atoms mostly along a.", "The remaining notes are on the crystal's structure and ground state.", "Without spin–orbit coupling, a wide gap in r²SCAN of an oxide of Bi is typically within about 10% of the measured edge of absorption."]}, "run_times": {"this_property": ["r²SCAN single point, 43 runs: from 12 s (10 atoms, 48 k-points) to 39 s (20 atoms, 24 k-points) on 4 vCPUs (AMD EPYC), summing to 18 min.", "r²SCAN DFPT permittivity and Born charges with their ground state (10 atoms, 48 k-points, further k-points of its own for the field's response): 11 s on 16 vCPUs (AMD EPYC).", "phonopy, phonon spectrum and thermal properties from given force constants (10 atoms): 2 s on 4 vCPUs (AMD EPYC).", "phonopy, phonon density of states from given force constants (10 atoms): 2 s on 4 vCPUs (AMD EPYC).", "phonopy, phonon dispersion from given force constants (10 atoms): 2 s on 4 vCPUs (AMD EPYC).", "Together these used 76 vCPU-minutes."]}}